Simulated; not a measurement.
{"formula": "Zr2GaTe", "space_group": "Cmcm", "property": "one free layer's structure and bands, and the energy to peel it off the crystal", "method": {"name": "r²SCAN+rVV10", "program": "dft", "known_error": "In our tests its exfoliation energies lay within the wide scatter of measurements for three crystals and 35% under the one measurement for a fourth, and of gapless layers only graphene has been compared, whose work function it put 0.3 eV too low."}, "notes": ["The layer's values leave out spin–orbit coupling.", "The shortest contact between the crystal's layers is Te–Te.", "The layer was relaxed with about 14 Å of vacuum between its images, keeping its symmetry, and wasn't tested for distortions or unstable vibrations. Its cell is converged to about 0.3% by its stress, with any steps made between relaxations in fixed cells.", "The space group and the ground state are the bulk crystal's, as are the sizes of the errors in the later notes, though their warnings about the method hold for the layer too."], "structure": {"free_layer": {"layer_group_in_its_standard_setting": "pmma", "cell": {"a": 3.795, "b": 3.825, "gamma": 90.0}, "columns": ["element", "x", "y", "height_Å"], "atoms": [["Zr", 0.5, 0.25, -3.513], ["Zr", 0.0, 0.75, -1.591], ["Zr", 0.0, 0.25, 1.591], ["Zr", 0.5, 0.75, 3.513], ["Ga", 0.5, 0.25, -0.78], ["Ga", 0.5, 0.75, 0.78], ["Te", 0.0, 0.75, -4.68], ["Te", 0.0, 0.25, 4.68]], "relaxed_in": "r²SCAN+rVV10"}, "bulk_crystal": {"cell": {"a": 3.808, "b": 24.277, "c": 3.834}, "sites": [["Zr", "4c", 0, 0.0645, 0.25], ["Zr", "4c", 0, 0.3548, 0.25], ["Ga", "4c", 0, 0.4677, 0.25], ["Te", "4c", 0, 0.1915, 0.25]], "relaxed_in": "r²SCAN+rVV10", "starting_structure": "a guess, made by putting other elements into another crystal's structure, and relaxing or resizing it with learned potentials"}}, "values": {"exfoliation_energy_meV_per_Å2": 31.6, "exfoliation_energy_meV_per_atom": 58, "layer_band_gap_eV": 0.0, "layer_states_at_fermi_level_per_eV_per_atom": 0.31, "layer_work_function_eV": 3.94, "layer_magnetic_order": "none", "layer_thickness_between_outermost_nuclei_Å": 9.36, "layer_strain_when_freed_percent": {"least": -0.3, "greatest": -0.2}, "layer_spacing_in_the_crystal_Å": 12.14, "shortest_contact_between_layers_Å": 3.92}, "ground_state": {"method": "r²SCAN+rVV10", "program": "dft", "energy_above_hull_meV_per_atom": 0, "magnetic_order": "none"}, "run_times": {"this_property": ["r²SCAN+rVV10 single point, 5 runs (8 atoms): from 17 s to 36 s (both of those: 1,350 k-points) on 16 vCPUs (AMD EPYC), summing to 1.9 min.", "r²SCAN+rVV10 single point, 2 runs (8 atoms, 225 k-points, cell with vacuum): 29 to 30 s each on 4 vCPUs (AMD EPYC).", "r²SCAN+rVV10 relaxation in a fixed cell, 4 runs (8 atoms, 225 k-points, cell with vacuum): from 15 s (4 steps) to 17 s (5 steps) on 16 vCPUs (AMD EPYC), summing to 64 s.", "r²SCAN+rVV10 single point with band energies (8 atoms, 225 k-points, bands at 134 k-points, cell with vacuum): 17 s on 16 vCPUs (AMD EPYC).", "Together these used 56 vCPU-minutes."]}}